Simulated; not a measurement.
{"conductor": "Cu (fcc)", "boundary": "Σ5 (210)[001] symmetric tilt boundary", "disorientation_deg": 36.9, "guest": "P", "series": ["The resistance that guests add to the Σ5 (210)[001] symmetric tilt boundary of Cu (fcc)", "The resistance that P adds to conductors' grain boundaries"], "method": "Landauer transmission at zero bias between two semi-infinite perfect crystals, from plane-wave PAW DFT in our DFT code, in r²SCAN, PBEsol and LAK (the meta-GGA of Lebeda, Aschebrock and Kümmel), all on one structure. The junction's potential comes from a slab of 61 atoms, with about 15 Å or more of each crystal, k-points that span 38 Å or more, a Gaussian smearing of 0.1 eV and no search for lower electronic states. Each crystal's potential comes from a bulk run of its own. The plane waves fade out smoothly around 450 eV in r²SCAN, 360 eV in PBEsol and 570 eV in LAK. The conductance per area, G, is averaged over the electrons' energies at 300 K, with the atoms at rest, and is summed over 821 inequivalent k-points in r²SCAN, which the program refined. With G₁ and G₂ the perfect crystals' ballistic conductances, the specific resistance is 1/G − (1/G₁ + 1/G₂)/2, a formula that takes the arriving electrons' directions to be randomised. 1 fΩ m² is 10⁻¹⁵ Ω m². Those sizes and methods are of the cell with 7.0 guests per nm². The clean boundary has the same cutoffs, in its own repeat.", "structure_found_by": "The clean boundary is flat, ordered and at 0 K. 1,082 trials on interatomic potentials, ranked by the learned potential PET-MAD, proposed its forms. r²SCAN relaxed the best in a periodic bicrystal, whose boundaries are about 12 Å apart, and this is the lowest that ended soundly, or the simplest that ties with it. It was then set between two perfect crystals at r²SCAN's lattice, which were held at the offset of that bicrystal's grains, and r²SCAN relaxed the 19 Å between them again, in a slab with about 7 Å or more of each. At 1.17 guests per nm², a learned potential proposed the guest's sites, r²SCAN relaxed 7 of them, and the lowest sound one was taken. Each denser cell starts from that site in a smaller repeat, with no new search, so it needn't be the lowest form at its coverage, and whether it would form wasn't calculated. Every cell was relaxed as a bicrystal with guests at one of its two boundaries, whose grains could part and slide, and then between perfect crystals as the clean one was. The guests are an ordered array, and not a random one. The dilute guest had no moment over 0.1 μB, so no cell has spin.", "tests": "On 15 ordered grain boundaries in 11 conductors, 25 Å of each crystal in the slab changed the resistance by at most 0.5%. Relaxing a region about 10 Å thicker around each of those boundaries changed its resistance by at most 2%. As a second code, SIESTA with TBtrans repeated 200 of our smaller ordered boundaries in PBEsol, on the same structures and by the same formula. Of those, 95 had a guest, and 183 were drawn at random. It gave no result on 2 more. Our DFT code's whole resistance differed from SIESTA's by a median 1.3%, and by at most 20%. In seven null tests, in which the guest was the host's own atom in a shaken supercell, the resistance came within 1.5% of the clean boundary's, and our margin for a real change is twice that. Without the refined run, what the guests add in the main method moved by a median 0.2% of the clean boundary's resistance, and by at most 3%, in 51 cells of 19 cases. A null test at copper's coherent twin was then 3.6% off, so without that run the margin is 7% at a boundary that reflects under a tenth.", "lab_check": "We found no usable measurement of what a known amount of an impurity adds to a boundary's resistance. On elemental metals' clean boundaries this method missed its lab check, as in earlier studies, since real polycrystals resisted up to several times as much.", "the_dilute_site": {"about": "In r²SCAN, PBEsol and RPBE, on r²SCAN's structures, scaled to each method's lattice, at a fixed length and at 0 K. A negative energy favours the boundary over the guest's lowest site in the bulk. In 20 tests, twice the area moved such an energy by about 0.04 eV on average (3 to 6% of the mean size), and by 0.2 eV at most. The lab check above isn't of these energies.", "sort": "in place of Cu", "distance_from_the_boundary's_plane_A": 1.22, "segregation_energy_eV": {"r²SCAN": -0.9, "PBEsol": -0.86, "RPBE": -0.79}}, "by_coverage": [{"guests_per_nm2": 1.17, "guests'_spacing_along_their_rows_and_between_those_A": [8.8, 9.8], "doubts": ["Some of these results are doubtful; see the notes after them."], "results": {"r²SCAN": {"specific_resistance_fOhm_m2": 0.27, "conductance_per_fOhm_m2": 0.8825, "perfect_crystal's_ballistic_conductance_per_fOhm_m2": 1.16, "percent_of_channels_reflected": 23.8, "program's_estimate_of_the_k_sum's_error_in_the_conductance_percent": 0.8}, "PBEsol": {"specific_resistance_fOhm_m2": 0.261, "conductance_per_fOhm_m2": 0.8904, "perfect_crystal's_ballistic_conductance_per_fOhm_m2": 1.16, "percent_of_channels_reflected": 23.2, "program's_estimate_of_the_k_sum's_error_in_the_conductance_percent": 0.7}, "LAK": {"specific_resistance_fOhm_m2": 0.28, "conductance_per_fOhm_m2": 0.8724, "perfect_crystal's_ballistic_conductance_per_fOhm_m2": 1.15, "percent_of_channels_reflected": 24.4, "program's_estimate_of_the_k_sum's_error_in_the_conductance_percent": 0.8}}, "clean_boundary's_specific_resistance_fOhm_m2": {"r²SCAN": 0.141, "PBEsol": 0.139, "LAK": 0.145}, "added_resistance_fOhm_m2": {"r²SCAN": 0.128, "PBEsol": 0.122, "LAK": 0.135}, "added_as_percent_of_the_clean": {"r²SCAN": 91, "PBEsol": 88, "LAK": 93}, "agreement": "All 3 methods with a value have it raise the resistance, by 88% to 93%.", "in_r²SCAN": {"guest's_neighbours_within_1.25_times_its_shortest_bonds_A": {"Cu": [2.21, 2.32, 2.34, 2.34, 2.34, 2.43, 2.43, 2.5, 2.51]}, "widening_over_the_clean_boundary_A": -0.01, "grains'_slide_from_the_start_A": 0.24, "largest_change_in_a_distance_under_3.5_A_from_the_start_A": 0.16, "guest's_Bader_charge_e": -0.61}, "notes_on_the_results": {"doubts": ["In r²SCAN and PBEsol and LAK this cell or the clean one lacks the second, refined self-consistent run, so their difference is less sure."]}}, {"guests_per_nm2": 3.5, "guests'_spacing_along_their_rows_and_between_those_A": [4.4, 6.5], "doubts": ["Some of these results are doubtful; see the notes after them."], "results": {"r²SCAN": {"specific_resistance_fOhm_m2": 0.543, "conductance_per_fOhm_m2": 0.7109, "perfect_crystal's_ballistic_conductance_per_fOhm_m2": 1.16, "percent_of_channels_reflected": 38.6, "program's_estimate_of_the_k_sum's_error_in_the_conductance_percent": 0.6}, "PBEsol": {"specific_resistance_fOhm_m2": 0.524, "conductance_per_fOhm_m2": 0.7211, "perfect_crystal's_ballistic_conductance_per_fOhm_m2": 1.16, "percent_of_channels_reflected": 37.8, "program's_estimate_of_the_k_sum's_error_in_the_conductance_percent": 0.6}, "LAK": {"specific_resistance_fOhm_m2": 0.569, "conductance_per_fOhm_m2": 0.6966, "perfect_crystal's_ballistic_conductance_per_fOhm_m2": 1.15, "percent_of_channels_reflected": 39.7, "program's_estimate_of_the_k_sum's_error_in_the_conductance_percent": 0.6}}, "clean_boundary's_specific_resistance_fOhm_m2": {"r²SCAN": 0.141, "PBEsol": 0.139, "LAK": 0.145}, "added_resistance_fOhm_m2": {"r²SCAN": 0.401, "PBEsol": 0.385, "LAK": 0.424}, "added_as_percent_of_the_clean": {"r²SCAN": 284, "PBEsol": 277, "LAK": 293}, "agreement": "All 3 methods with a value have it raise the resistance, by 277% to 293%.", "in_r²SCAN": {"guest's_neighbours_within_1.25_times_its_shortest_bonds_A": {"Cu": [2.3, 2.3, 2.31, 2.32, 2.32, 2.32, 2.36, 2.38, 2.42]}, "widening_over_the_clean_boundary_A": -0.06, "grains'_slide_from_the_start_A": 0.86, "largest_change_in_a_distance_under_3.5_A_from_the_start_A": 0.68, "guest's_Bader_charge_e": -0.65}, "notes_on_the_results": {"doubts": ["From its start at the searched site the grains slid by 0.9 Å, and neighbours' distances changed by up to 0.7 Å. So the boundary has changed its form, and the added resistance includes that.", "In r²SCAN and PBEsol and LAK this cell or the clean one lacks the second, refined self-consistent run, so their difference is less sure."]}}, {"guests_per_nm2": 7.0, "guests'_spacing_along_their_rows_and_between_those_A": [3.6, 4.0], "doubts": ["Some of these results are doubtful; see the notes after them."], "results": {"r²SCAN": {"specific_resistance_fOhm_m2": 0.822, "conductance_per_fOhm_m2": 0.5934, "perfect_crystal's_ballistic_conductance_per_fOhm_m2": 1.16, "percent_of_channels_reflected": 48.8, "program's_estimate_of_the_k_sum's_error_in_the_conductance_percent": 0.6}, "PBEsol": {"specific_resistance_fOhm_m2": 0.762, "conductance_per_fOhm_m2": 0.6156, "perfect_crystal's_ballistic_conductance_per_fOhm_m2": 1.16, "percent_of_channels_reflected": 46.9, "program's_estimate_of_the_k_sum's_error_in_the_conductance_percent": 0.6}, "LAK": {"specific_resistance_fOhm_m2": 0.898, "conductance_per_fOhm_m2": 0.5669, "perfect_crystal's_ballistic_conductance_per_fOhm_m2": 1.15, "percent_of_channels_reflected": 50.9, "program's_estimate_of_the_k_sum's_error_in_the_conductance_percent": 0.6}}, "clean_boundary's_specific_resistance_fOhm_m2": {"r²SCAN": 0.141, "PBEsol": 0.139, "LAK": 0.145}, "added_resistance_fOhm_m2": {"r²SCAN": 0.681, "PBEsol": 0.623, "LAK": 0.753}, "added_as_percent_of_the_clean": {"r²SCAN": 482, "PBEsol": 448, "LAK": 519}, "agreement": "All 3 methods with a value have it raise the resistance, by 448% to 519%.", "in_r²SCAN": {"guest's_neighbours_within_1.25_times_its_shortest_bonds_A": {"Cu": [2.3, 2.31, 2.34, 2.34, 2.34, 2.35, 2.35, 2.44, 2.44]}, "widening_over_the_clean_boundary_A": -0.04, "grains'_slide_from_the_start_A": 0.82, "largest_change_in_a_distance_under_3.5_A_from_the_start_A": 0.52, "guest's_Bader_charge_e": -0.69}, "notes_on_the_results": {"doubts": ["From its start at the searched site the grains slid by 0.8 Å, and neighbours' distances changed by up to 0.5 Å. So the boundary has changed its form, and the added resistance includes that.", "In r²SCAN and PBEsol and LAK this cell or the clean one lacks the second, refined self-consistent run, so their difference is less sure."]}}], "the_boundary": {"about": "In r²SCAN, for the clean boundary in the periodic bicrystal. A bond joins atoms within 3.05 Å. An atom is disturbed if its neighbours lie, as a root mean square, over a tenth of the shortest bond from their places in either grain.", "lattice_constants_A": [3.576, 3.576, 3.576], "energy_J_m2": 0.999, "excess_volume_A3_per_A2": 0.35, "repeat's_area_A2": 14.3, "the_boundary's_plane_is": "a mirror", "disturbed_atoms_per_nm2": 35.0, "net_bonds_missing_per_nm2": 21.0, "shortest_distances_A": {"bicrystal": {"Cu–Cu": 2.27}, "bulk": {"Cu–Cu": 2.53}}}, "structure_at_7.0_guests_per_nm2": {"guest's_place_among_the_atoms_between_counted_from_0": 10, "repeat_in_the_plane_A": [[3.5757, 0.0, 0.0], [-1.7878, 3.9977, 0.0]], "lower_crystal": {"fills_the_heights_below_A": 2.985, "vectors_A": [[-3.5757, 0.0, 0.0], [-1.7878, -3.9977, 0.0], [-1.7878, -1.5991, 0.7995]], "atoms_A": [["Cu", 0.892, 3.175, 6.582]]}, "atoms_between_A": [["Cu", 0.892, 1.58, 3.378], ["Cu", 0.892, 3.978, 4.187], ["Cu", -0.895, 2.381, 4.986], ["Cu", 0.892, 0.782, 5.773], ["Cu", 0.892, 3.181, 6.6], ["Cu", 2.68, 1.575, 7.378], ["Cu", -0.895, 3.985, 8.193], ["Cu", 0.892, 2.437, 8.989], ["Cu", 2.68, 0.805, 9.787], ["Cu", -0.895, 3.203, 11.123], ["P", 0.893, 1.547, 11.112], ["Cu", 2.68, 0.817, 12.438], ["Cu", 0.893, 2.45, 13.234], ["Cu", 0.893, 0.003, 14.028], ["Cu", 2.68, 1.594, 14.846], ["Cu", 0.893, 3.201, 15.622], ["Cu", 0.893, 0.803, 16.45], ["Cu", -0.895, 2.404, 17.235], ["Cu", 2.68, 0.004, 18.033], ["Cu", 0.893, 1.611, 18.841], ["Cu", -0.895, 3.208, 19.64], ["Cu", 2.68, 0.811, 20.433], ["Cu", 0.893, 2.411, 21.244]], "upper_crystal": {"fills_the_heights_above_A": 21.638, "vectors_A": [[3.5757, 0.0, 0.0], [1.7878, 3.9977, 0.0], [1.7878, 1.5991, 0.7995]], "atoms_A": [["Cu", 0.893, 4.011, 18.04]]}}, "run_times": ["r²SCAN relaxation between two leads, in our DFT code, 2 runs (41 atoms): 29 to 165 s each on 16 vCPUs (AMD EPYC).", "r²SCAN relaxation of a bicrystal and its third vector, in our DFT code (180 atoms): 180 s on 32 vCPUs (AMD EPYC).", "r²SCAN relaxation of a bicrystal and its third vector, in our DFT code (180 atoms): 12 s on one H200.", "r²SCAN relaxation between two leads, in our DFT code, 2 runs (82 to 246 atoms): 132 to 420 s each on 32 vCPUs (AMD EPYC, Intel Xeon).", "r²SCAN transmission in our DFT code (366 atoms): 336 s on one H100.", "PBEsol transmission in our DFT code (366 atoms): 336 s on one H100.", "LAK transmission in our DFT code (366 atoms): 396 s on one H100.", "r²SCAN transmission in our DFT code, 2 runs (61 atoms): 488 to 501 s each on 16 vCPUs (AMD EPYC, Intel Xeon).", "PBEsol transmission in our DFT code, 2 runs (61 atoms): 381 to 640 s each on 16 vCPUs (AMD EPYC, Intel Xeon).", "LAK transmission in our DFT code, 2 runs (61 atoms): 407 to 1,281 s each on 16 vCPUs (AMD EPYC, Intel Xeon).", "r²SCAN relaxation of a bicrystal and its third vector, in our DFT code, 4 runs (30 to 60 atoms): 8 to 140 s each on 16 vCPUs (AMD EPYC).", "r²SCAN transmission in our DFT code (122 atoms): 652 s on 32 vCPUs (AMD EPYC).", "PBEsol transmission in our DFT code (122 atoms): 579 s on 32 vCPUs (AMD EPYC).", "LAK transmission in our DFT code (122 atoms): 1,583 s on 32 vCPUs (Intel Xeon)."]}